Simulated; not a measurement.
{"formula": "BaZrTeO6", "space_group": "P-31c", "property": "large polarons", "method": {"name": "r²SCAN, by Fröhlich's model and Feynman's solution of it, from the band masses, the Born charges and the vibrations at Γ", "program": "dft", "known_error": "In our tests on six simple semiconductors and halides, the electrons' coupling lay within 20% of the value that follows from measurements in five (listed by Devreese, arXiv:cond-mat/0004497) and was half of it in CuCl (whose measured phonon we took from memory), and holes, edges of d or f bands and compounds of Pb, Bi or Po weren't tested."}, "notes": ["Spin–orbit coupling is left out. Where an edge is made of the levels of Te, other than s levels, it can change that carrier's mass severalfold, and the other values change with the mass.", "Masses are in electron masses, at the polar phonons' energy from each band edge, and α is the Fröhlich coupling. The model leaves out short-range forces, which can trap a carrier whatever its α.", "The remaining notes are on the crystal's structure and ground state.", "The gap in r²SCAN is typically 20 to 30% too narrow, by our tests."], "values": {"electron_frohlich_coupling": 3.38, "electron_polaron_binding_meV": 180, "electron_polaron_mass_m_e": 1.7, "hole_frohlich_coupling": null, "hole_polaron_binding_meV": null, "hole_polaron_mass_m_e": null, "mean_longitudinal_polar_phonon_meV": 53}, "structure": {"cell": {"a": 5.452, "c": 11.33}, "sites": [["Ba", "2b", 0, 0, 0], ["Zr", "2c", "1/3", "2/3", 0.25], ["Te", "2d", "2/3", "1/3", 0.25], ["O", "12i", 0.0236, 0.3977, 0.6527]], "relaxed_in": "r²SCAN", "starting_structure": "a calculated one from the Alexandria database"}, "ground_state": {"method": "r²SCAN", "program": "dft", "energy_above_hull_meV_per_atom": 12, "magnetic_order": "none"}, "notes_on_the_results": {"notes": ["ε∞ is 3.38 and ε₀ is 11.5, and 1/ε∞ − 1/ε₀, as a mean over directions, is 0.210. The longitudinal polar modes that screen most lie between 14 and 87 meV. One mean stands for them only roughly.", "Electrons, at Γ: the conductivity mass is 0.73, and α uses ⟨√m⟩² = 0.83. Summed over the polar modes, α is 3.38, and with a mean phonon of 51 meV the length √(ħ/2mω) is 9.5 Å. The polaron is bound by 180 meV, and its mass is 1.7. By direction and band, the masses run from about 0.55 to 2.7 or more, so one mass stands for them only roughly.", "Holes, at Γ: the conductivity mass is 1.6, and α uses ⟨√m⟩² = 1.6. Summed over the polar modes, α is 4.58, and with a mean phonon of 52 meV the length √(ħ/2mω) is 6.7 Å. The polaron is bound by 257 meV, and its mass is 5.1. None of these numbers for the holes counts as a value, since in r²SCAN another valley at M, or a flat stretch of the band, lies within 0.05 eV of their edge, and the model leaves that out."]}, "run_times": {"this_property": ["r²SCAN DFPT Γ-point phonons, permittivity and Born charges with their ground state (18 atoms, 48 k-points, further k-points of its own for the field's response): 43 s on 16 vCPUs (AMD EPYC).", "r²SCAN single point with band energies (18 atoms, 48 k-points, bands at 56 k-points): 8 s on 16 vCPUs (AMD EPYC).", "r²SCAN single point with band energies, 3 runs (18 atoms, 48 k-points, bands at 6 k-points): 6 to 10 s each on 4 vCPUs (AMD EPYC), summing to 25 s.", "Together these used 15 vCPU-minutes."]}}